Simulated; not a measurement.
{"step": "CHC(O)CHO* → CHC(O)CO* + H*", "face": "Cu(111)", "about": "Part of a network of reactions for the thermal atomic layer deposition of Cu on itself. The slab was cut from the crystal at rev-vdW-DF2's lattice (a = 3.608 Å), and is 6.2 Å thick, with its lowest 50% of atoms held. In rev-vdW-DF2's tests of this slab with Cl, CO and an adatom, a finer k-mesh than the energies' moved an energy of adsorption by up to 0.02 eV (1.4%), a wider cell (where the site was the same) by 0.03 eV (2.2%), and more held layers by 0.04 eV (3.0%), where the percentages are of those energies' mean size.", "method": "Plane-wave PAW DFT in our DFT code. rev-vdW-DF2 made the structures and vibrations, from starts that learned potentials proposed, and r²SCAN+rVV10, optB88-vdW and RPBE are single points on those structures. optB88-vdW is close kin to rev-vdW-DF2, so their agreement shows little, and RPBE has no dispersion, so it binds large fragments too weakly. A star marks what is adsorbed. Each fragment is alone in its cell on a clean face, where a film that grows is crowded and rough. Energies are electronic, with no zero-point energy unless they say so. The slab is Cu64, with its lowest 32 atoms held, in a cell of 0.90 nm² by 25 Å, with a dipole correction. Its k-mesh is 2×2 shifted for structures and 4×4 shifted for energies, which are extrapolated from a Gaussian smearing of 0.2 eV. Each energy had a search for lower electronic states. rev-vdW-DF2's also tested for a magnet, and the other methods have spin only where it found one. Wavenumbers are with the slab held still, so by the reduced mass the stretch of a bond to one of its atoms is too low, by up to about half where that atom is much the lighter. Reactants and products are each at their lowest found, and apart, from runs that aren't among those timed here. Atoms count as bonded within 1.22 times the sum of their covalent radii plus 0.1 Å, and hollows of different stacking aren't told apart.", "search": "The learned potential PET-MAD began 18 scans and 40 guesses with the bonds half made, and refined the lowest, which it also tried at 24 other places. Another learned potential climbed from 32 copies of the lowest tops. DFT tried 4 of the lowest paths, and a lower one may exist. Moves between sites and conformers are taken to be faster than the step. One calculator jumped between all these structures, which is the likely cause of any warning on its trajectory's energy.", "known_errors": ["Against 15 barriers of small molecules on Ru, Rh, Ir and NiAl, derived from measurements (three are those of functionals that match molecular beams, one of them RPBE), the mean absolute error was 0.41 eV (46% of the mean size) in rev-vdW-DF2, 0.50 (55%) in r²SCAN+rVV10, 0.35 (39%) in optB88-vdW and 0.16 (18%) in RPBE. On average rev-vdW-DF2 put the 7 from the gas 0.56 eV (77%) too low, the 5 splittings on the surface 0.29 eV (31%) too low and the 3 recombinations 0.28 eV (22%) too high. In rev-vdW-DF2, 29 differences between them of over 0.2 eV (0.87 on average) were 58% off, and 86% had the right sign. So rev-vdW-DF2 missed our pass mark (0.2 eV and 25%, with differences under 50% off and 85% right in sign). RPBE met it. Trends between faces are barely tested. No measured case had a halogen, a precursor or a large ligand, or was on Mo or a silicide.", "A random 162 steps were searched again on PET-MAD alone, about three times as hard and from another seed. In rev-vdW-DF2 its top was over 0.1 eV lower (about 14% of a typical barrier) in 24, and that much higher in 11. Only 10 of the lower ones were converged saddles that lead to the products, and those were at most 0.5 eV lower.", "As a test of the program alone, VASP made r²SCAN+rVV10 single points on the same structures for 1099 steps of smaller fragments without spin. Its barriers differed from our DFT code's by a mean 0.004 eV (0.6% of their mean size), and by at most 0.03."], "outcome": "The top is a saddle that was converged on DFT's forces, with a negative curvature along its mode. DFT relaxations from its two sides gave the structures before and after it. Those could stop at 0.05 eV/Å, so either may be a shelf and no true minimum.", "top_above_the_reactants_eV": {"rev-vdW-DF2": 1.03, "r²SCAN+rVV10": 1.05, "optB88-vdW": 1.12, "RPBE": 1.09, "range": "0.09 eV, 8% of their mean size (0.09 eV without RPBE)"}, "reaction_energy_eV": {"rev-vdW-DF2": 0.59, "r²SCAN+rVV10": 0.55, "optB88-vdW": 0.65, "RPBE": 0.63, "range": "0.10 eV, 17% of their mean size (0.10 eV without RPBE)", "signs": "agree"}, "rates": {"about": "By transition-state theory, at kT/h over the highest in free energy of the top and the two sides, with no tunnelling, diffusion or count of equivalent paths. Where two fragments meet, a constant is per site, and is to be multiplied by both coverages. The adsorbate's atoms vibrate harmonically on a rigid slab, with imaginary modes and those under 50 cm⁻¹ raised to that, which understates the entropy of what is loosely bound.", "°C": [200, 300, 400], "forward": {"rev-vdW-DF2_zero_point_change_to_the_top_eV": -0.19, "rev-vdW-DF2_prefactor_over_the_top_at_300_°C_per_s": "8.3e+12", "log10_rate_constant_per_s": {"rev-vdW-DF2": [3.9, 5.5, 6.7], "r²SCAN+rVV10": [3.7, 5.4, 6.6], "optB88-vdW": [2.9, 4.8, 6.0], "RPBE": [3.3, 5.0, 6.3], "range": [1.0, 0.7, 0.7], "range_without_RPBE": [1.0, 0.7, 0.7]}}, "backward": {"rev-vdW-DF2_zero_point_change_to_the_top_eV": -0.04, "rev-vdW-DF2_prefactor_over_the_top_at_300_°C_per_s": "6.9e+12", "log10_rate_constant_per_s": {"rev-vdW-DF2": [8.5, 9.3, 9.8], "r²SCAN+rVV10": [7.9, 8.8, 9.5], "optB88-vdW": [8.2, 9.0, 9.6], "RPBE": [8.3, 9.1, 9.7], "range": [0.6, 0.5, 0.3], "range_without_RPBE": [0.6, 0.5, 0.3]}}}, "in_rev-vdW-DF2": {"apart": {"CHC(O)CHO*": "C to 3 Cu; O to 1 Cu", "CHC(O)CO*": "C to 3 Cu; C to 1 Cu", "H*": "H to 3 Cu"}, "along_the_path": {"before": {"eV_against_the_top_on_the_structures_mesh": -0.22, "parting_C5–H6_Å": 1.18, "bonded": "C to 3 Cu"}, "top": {"eV_against_the_top_on_the_structures_mesh": 0.0, "parting_C5–H6_Å": 1.54, "bonded": "C to 3 Cu; C to 1 Cu; H to 1 Cu"}, "after": {"eV_against_the_top_on_the_structures_mesh": -0.15, "parting_C5–H6_Å": 2.27, "bonded": "C to 3 Cu; C to 1 Cu; H to 3 Cu"}}, "at_the_top": {"bonds_to_the_slab_Å": {"C1–Cu(s)": [2.01, 2.03, 2.16], "C5–Cu(s)": [2.21], "H6–Cu(s)": [1.71]}, "own_bonds_Å": {"C1–H2": 1.11, "C1–C3": 1.45, "C3–O4": 1.22, "C3–C5": 1.57, "C5–O7": 1.18}, "bader_charge_e": -0.78, "bader_charges_e": {"C1": -0.48, "H2": 0.04, "C3": 0.97, "O4": -1.04, "C5": 0.9, "H6": -0.13, "O7": -1.04}, "work_function_eV": {"clean": 5.02, "with_it": 5.88}, "d_band_centre_of_the_bonded_atoms_when_clean_eV": -2.44, "largest_move_of_a_slab_atom_Å": 0.17, "wavenumbers_cm-1": "581i 45 64 85 167 249 289 318 398 521 613 659 681 732 781 1052 1091 1179 1625 1779 2819", "structure_Å": "C1 0.00 0.00 1.49; H2 0.10 -1.00 1.98; C3 0.21 0.96 2.57; O4 0.60 0.75 3.70; C5 -0.13 2.44 2.21; H6 -1.21 2.32 1.12; O7 -0.16 3.39 2.92; Cu(s) 1.29 0.64 0.06; Cu(s) -1.37 0.61 0.15; Cu(s) -0.04 -1.57 0.01; Cu(s) -0.01 2.90 0.05"}}, "run_times": ["a search for a fragment's poses with the learned potential PET-MAD (71 atoms): 702 s on 16 vCPUs (AMD EPYC).", "a search for a step's saddles with the learned potential PET-MAD (71 atoms): 472 s on 16 vCPUs (AMD EPYC).", "rev-vdW-DF2 search for a saddle and its ends in our DFT code, with the learned potential PET-MAD choosing the steps, 2 runs (71 atoms): 499 to 685 s each on 16 vCPUs (AMD EPYC).", "rev-vdW-DF2 relaxation of a slab in our DFT code (64 atoms): 33 s on 16 vCPUs (AMD EPYC).", "rev-vdW-DF2 single point on a slab in our DFT code, with a search for lower electronic states, 3 runs (64 to 71 atoms): 22 to 592 s each on 16 vCPUs (AMD EPYC).", "r²SCAN+rVV10 single point on a slab in our DFT code, with a search for lower electronic states, 2 runs (64 to 71 atoms): 210 to 404 s each on 16 vCPUs (AMD EPYC, Intel Xeon).", "optB88-vdW single point on a slab in our DFT code, with a search for lower electronic states, 2 runs (64 to 71 atoms): 56 to 73 s each on 16 vCPUs (AMD EPYC, Intel Xeon).", "RPBE single point on a slab in our DFT code, with a search for lower electronic states, 2 runs (64 to 71 atoms): 50 to 51 s each on 16 vCPUs (AMD EPYC).", "searches for saddles and their ends with a learned potential, and not DFT (71 atoms): 20 s on one shared H100.", "rev-vdW-DF2 force constants of an adsorbate by finite differences in our DFT code, 2 runs (71 atoms): 256 to 410 s each on 16 vCPUs (AMD EPYC)."]}